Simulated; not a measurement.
{"formula": "Sr3Au2Sn7", "space_group": "P2/m", "property": "electric field gradients and quadrupole couplings", "method": {"name": "r²SCAN", "program": "dft", "known_error": "These runs use's own PAW data, which differ from the ground state's."}, "notes": ["The gradients are for atoms at rest. Vzz is the tensor's principal value of largest size. A coupling is the size of eQVzz/h, for the isotope's tabulated quadrupole moment Q (Stone, IAEA, INDC(NDS)-0833, 2021). A site's number counts its element's sites in the structure's order.", "Spin–orbit coupling is left out, which can move the gradients at and beside Au and Sn. In our tests it moved some heavy elements' by next to nothing, and Bi's in Bi₂Se₃ by over half.", "The remaining notes are on the crystal's structure and ground state.", "r²SCAN puts grey tin, the reference for Sn, about 0.1 eV per atom too far below white tin, the metal (against the real difference in Mehl et al., arXiv:2010.07168). So a metal's formation energy can be about 0.1 eV too high for each Sn atom, as our fit to measured intermetallics also finds, with a wide scatter. That changes its energy above the hull only where elemental Sn is a competing phase."], "caution": "Some of these results are doubtful; see the notes after them.", "values": {"sites": {"Sr1": {"Vzz_1e21_V_per_m2": 2.26, "asymmetry": 0.1, "isotope": "87Sr", "quadrupole_coupling_size_MHz": 16.6, "highest_NQR_line_MHz": 2.77}, "Sr2": {"Vzz_1e21_V_per_m2": -0.73, "asymmetry": 0.43, "isotope": "87Sr", "quadrupole_coupling_size_MHz": 5.36, "highest_NQR_line_MHz": 0.881}, "Au": {"Vzz_1e21_V_per_m2": -2.75, "asymmetry": 0.4, "Vzz_axis": "towards a neighbouring Sn", "isotope": "197Au", "quadrupole_coupling_size_MHz": 36.4, "highest_NQR_line_MHz": 18.7}, "Sn1": {"Vzz_1e21_V_per_m2": 15.8, "asymmetry": 0.02}, "Sn2": {"Vzz_1e21_V_per_m2": 11.7, "asymmetry": 0.33}, "Sn3": {"Vzz_1e21_V_per_m2": 13.0, "asymmetry": 0.98}, "Sn4": {"Vzz_1e21_V_per_m2": -13.9, "asymmetry": 0.84}}}, "structure": {"cell": {"a": 4.787, "b": 4.789, "c": 14.918, "beta": 99.21}, "sites": [["Sr", "1a", 0, 0, 0], ["Sr", "2n", 0.3196, 0.5, 0.6394], ["Au", "2m", 0.1341, 0, 0.2667], ["Sn", "1e", 0.5, 0.5, 0], ["Sn", "2m", 0.2241, 0, 0.4478], ["Sn", "2m", 0.4158, 0, 0.8322], ["Sn", "2n", 0.0834, 0.5, 0.167]], "relaxed_in": "r²SCAN", "starting_structure": "a calculated one from the Alexandria database"}, "ground_state": {"method": "r²SCAN", "program": "dft", "energy_above_hull_meV_per_atom": 59, "magnetic_order": "none"}, "notes_on_the_results": {"notes": ["At Au, a coarser mesh of k-points changes the gradient by 5%.", "By Löwdin's projections in the DFT code, Au's d orbitals hold 9.61 electrons, and dxy + dx²−y² − (dxz + dyz)/2 − dz² is −0.01, with z along the axis of Vzz. These counts move charge from anions to cations, so they compare only between sites with like neighbours, and to about 0.03 electron. A positive imbalance makes Vzz more positive, but uneven p orbitals, which aren't counted, often outweigh it.", "The gradient at Au is less sure than the known error says. Those of linear gold(I) were 11 to 38% too small, and those of square-planar gold(III) up to 1.9 mm/s off, most of all where the measured one is near zero.", "At Sr1, Sr2, Sn1, Sn2, Sn3 and Sn4, a coarser mesh of k-points may change the gradient by up to a quarter, or by 0.04 × 10²¹ V/m² where it is small.", "Where the asymmetry is near 1, Vzz's sign and axis say little.", "The remaining notes are on the crystal's structure and ground state.", "The crystal's structure is within 0.1 Å of space group Cmmm."]}, "run_times": {"this_property": ["r²SCAN single point with electric field gradients (12 atoms, 572 k-points): 60 s on 16 vCPUs (Intel Xeon).", "r²SCAN single point with electric field gradients on a coarser k-mesh as a check (12 atoms, 288 k-points): 69 s on 4 vCPUs (Intel Xeon).", "r²SCAN single point (12 atoms, 270 k-points): 20 s on 16 vCPUs (AMD EPYC).", "Together these used 26 vCPU-minutes."]}}